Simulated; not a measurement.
{"material": "Si₀.₉₃₇₅Ge₀.₀₆₂₅/Si₀.₇₅Ge₀.₂₅ on Si(001)", "family": "junctions of silicon, germanium and tin", "design": {"substrate": "Si", "face": "001", "first": "Si0.9375Ge0.0625", "second": "Si0.75Ge0.25"}, "junction": "Si₀.₉₃₇₅Ge₀.₀₆₂₅/Si₀.₇₅Ge₀.₂₅ on Si(001)", "substrate": "Si", "face": "001", "method": "VASP. Each layer is strained to the substrate's lattice and relaxed in r²SCAN+rVV10. Its band edges are HSE06's, plus the shift that spin–orbit coupling gives the valence edge in r²SCAN. A superlattice of the two, relaxed in r²SCAN, lines them up. An alloy's conduction edge is the centre of its lowest unfolded valley. Its valence edge comes from the centre of its cell's three top levels, split again by the standard three-band formula, with its parents' calculated splitting under this strain and the cell's own strength of spin–orbit coupling.", "check_against_measurements": {"summary": "Against 19 measured junctions on (001), the barrier for holes missed by 0.10 eV on average, which passed narrowly. Most were measured by only one laboratory each, 17 have pure silicon as one side, and only three differ in tin, by up to 10%. The four barriers for electrons all join silicon to alloys with at most 35% germanium, so those in germanium-rich or tin alloys are unchecked, as are junctions of germanium with its tin alloys, the (110) face and the gaps.", "properties": {"barrier for holes": {"bar": "met", "least_change_taken_as_resolved": "0.2 eV"}, "barrier for electrons": {"bar": "missed, with only four measured junctions against the six needed, though those were 0.05 eV off on average", "least_change_taken_as_resolved": "0.2 eV"}}}, "limits": "The atoms are at rest and the interfaces abrupt. Each layer is taken as coherent and uniform, whether or not it could be grown so. This method's gaps are mostly too small, by up to about 0.3 eV in cubic III–V compounds, 0.5 in cubic II–VI ones and 0.9 in ZnO, so it can close a narrow gap that is really open. Against the centre of the top levels in cells of 256 atoms, in r²SCAN without spin–orbit coupling, an alloy's valence edge was mostly within 0.04 eV, but up to 0.12 too low in alloys of very unlike anions, whose highest, partly localised level lay up to 0.18 above it. The small cell also mixes the valleys, so the conduction edge can lie 0.3 eV above the cell's lowest level, and is then uncertain by about 0.1.", "definition": "A barrier is the step in energy that a carrier meets in passing from the first layer into the second, as the mean of the superlattice's two interfaces. For electrons it is the second layer's conduction edge less the first's, and for holes the first layer's valence edge less the second's.", "barriers_eV": {"HSE06": {"electrons": 0.061, "holes": -0.181}, "HSE06 with spin–orbit coupling": {"electrons": 0.061, "holes": -0.198}}, "alignment_as_calculated": "of type II, with electrons in the first layer and holes in the second, whose edges lie 0.87 eV apart, though its smaller barrier is near enough to zero for the method's error to change the type", "first_layer": {"material": "Si0.9375Ge0.0625", "cell": "one special quasirandom structure of 32 atoms", "unstrained_a_by_Vegards_law_A": 5.445, "mean_strain_in_plane_percent": -0.24, "strain_along_growth_axis_percent": 0.15, "mean_tensile_stress_in_plane_GPa": -0.4, "mean_bond_lengths_A": {"Si–Ge": 2.383, "Si–Si": 2.351}, "band_gap_eV": {"HSE06": 1.095, "HSE06 with spin–orbit coupling": 1.073}, "HSE06_valleys_above_conduction_edge_eV": {"Δ": [0.0, 0.0, 0.03], "X": [0.13, 0.11, 0.15], "L": [1.04, 1.04, 1.04, 1.04], "Γ": [2.16]}, "splitting_of_top_two_valence_bands_from_its_parents_under_this_strain_eV": 0.018, "small_cells_own_highest_level_above_the_valence_edge_eV": -0.0, "structure_before_relaxing": {"cell_A": [[7.682, 0.0, 0.0], [0.0, 7.682, 0.0], [0.0, 0.0, 10.914]], "symbols": ["Si", "Si", "Si", "Si", "Si", "Si", "Si", "Si", "Si", "Si", "Si", "Si", "Si", "Si", "Si", "Si", "Si", "Si", "Si", "Si", "Si", "Ge", "Si", "Si", "Si", "Si", "Si", "Si", "Si", "Si", "Si", "Ge"], "positions_A": [[0.0, 0.0, 0.682], [1.92, 0.0, 2.046], [1.92, 1.92, 3.411], [0.0, 1.92, 4.775], [0.0, 0.0, 6.139], [1.92, 0.0, 7.504], [1.92, 1.92, 8.868], [0.0, 1.92, 10.232], [0.0, 3.841, 0.682], [1.92, 3.841, 2.046], [1.92, 5.762, 3.411], [0.0, 5.762, 4.775], [0.0, 3.841, 6.139], [1.92, 3.841, 7.504], [1.92, 5.762, 8.868], [0.0, 5.762, 10.232], [3.841, 0.0, 0.682], [5.762, 0.0, 2.046], [5.762, 1.92, 3.411], [3.841, 1.92, 4.775], [3.841, 0.0, 6.139], [5.762, 0.0, 7.504], [5.762, 1.92, 8.868], [3.841, 1.92, 10.232], [3.841, 3.841, 0.682], [5.762, 3.841, 2.046], [5.762, 5.762, 3.411], [3.841, 5.762, 4.775], [3.841, 3.841, 6.139], [5.762, 3.841, 7.504], [5.762, 5.762, 8.868], [3.841, 5.762, 10.232]]}, "structure_after_relaxing": {"cell_A": [[7.682, 0.0, 0.0], [0.0, 7.682, 0.0], [0.0, 0.0, 10.907]], "symbols": ["Si", "Si", "Si", "Si", "Si", "Si", "Si", "Si", "Si", "Si", "Si", "Si", "Si", "Si", "Si", "Si", "Si", "Si", "Si", "Si", "Si", "Ge", "Si", "Si", "Si", "Si", "Si", "Si", "Si", "Si", "Si", "Ge"], "positions_A": [[-0.0, 0.001, 0.68], [1.917, 0.004, 2.049], [1.917, 1.924, 3.408], [0.003, 1.924, 4.767], [0.023, 0.004, 6.111], [1.917, 0.003, 7.493], [1.92, 1.921, 8.862], [0.003, 1.924, 10.229], [0.004, 3.84, 0.685], [1.917, 3.838, 2.049], [1.921, 5.758, 3.403], [0.003, 5.758, 4.766], [0.001, 3.837, 6.131], [1.917, 3.838, 7.494], [1.898, 5.761, 8.842], [0.004, 5.758, 10.229], [3.841, 0.023, 0.701], [5.765, 0.004, 2.05], [5.765, 1.92, 3.414], [3.837, 1.924, 4.768], [3.817, -0.0, 6.116], [5.765, 0.003, 7.493], [5.762, 1.943, 8.881], [3.838, 1.924, 10.23], [3.838, 3.818, 0.706], [5.765, 3.838, 2.05], [5.761, 5.762, 3.408], [3.837, 5.758, 4.767], [3.84, 3.841, 6.136], [5.765, 3.837, 7.495], [5.785, 5.738, 8.862], [3.838, 5.758, 10.23]]}}, "second_layer": {"material": "Si0.75Ge0.25", "cell": "one special quasirandom structure of 32 atoms", "unstrained_a_by_Vegards_law_A": 5.486, "mean_strain_in_plane_percent": -0.98, "strain_along_growth_axis_percent": 0.56, "mean_tensile_stress_in_plane_GPa": -1.6, "mean_bond_lengths_A": {"Ge–Ge": 2.42, "Si–Ge": 2.38, "Si–Si": 2.348}, "band_gap_eV": {"HSE06": 0.975, "HSE06 with spin–orbit coupling": 0.935}, "HSE06_valleys_above_conduction_edge_eV": {"Δ": [0.0, 0.0, 0.12], "X": [0.1, 0.12, 0.21], "L": [0.86, 0.87, 0.86, 0.87], "Γ": [2.13]}, "splitting_of_top_two_valence_bands_from_its_parents_under_this_strain_eV": 0.054, "small_cells_own_highest_level_above_the_valence_edge_eV": -0.001, "structure_before_relaxing": {"cell_A": [[7.682, 0.0, 0.0], [0.0, 7.682, 0.0], [0.0, 0.0, 11.074]], "symbols": ["Si", "Si", "Si", "Ge", "Ge", "Si", "Si", "Si", "Si", "Si", "Si", "Si", "Ge", "Si", "Ge", "Si", "Si", "Si", "Si", "Si", "Ge", "Si", "Si", "Si", "Si", "Ge", "Ge", "Si", "Si", "Ge", "Si", "Si"], "positions_A": [[0.0, 0.0, 0.692], [1.92, 0.0, 2.076], [1.92, 1.92, 3.461], [0.0, 1.92, 4.845], [0.0, 0.0, 6.229], [1.92, 0.0, 7.614], [1.92, 1.92, 8.998], [0.0, 1.92, 10.382], [0.0, 3.841, 0.692], [1.92, 3.841, 2.076], [1.92, 5.762, 3.461], [0.0, 5.762, 4.845], [0.0, 3.841, 6.229], [1.92, 3.841, 7.614], [1.92, 5.762, 8.998], [0.0, 5.762, 10.382], [3.841, 0.0, 0.692], [5.762, 0.0, 2.076], [5.762, 1.92, 3.461], [3.841, 1.92, 4.845], [3.841, 0.0, 6.229], [5.762, 0.0, 7.614], [5.762, 1.92, 8.998], [3.841, 1.92, 10.382], [3.841, 3.841, 0.692], [5.762, 3.841, 2.076], [5.762, 5.762, 3.461], [3.841, 5.762, 4.845], [3.841, 3.841, 6.229], [5.762, 3.841, 7.614], [5.762, 5.762, 8.998], [3.841, 5.762, 10.382]]}, "structure_after_relaxing": {"cell_A": [[7.682, 0.0, 0.0], [0.0, 7.682, 0.0], [0.0, 0.0, 11.033]], "symbols": ["Si", "Si", "Si", "Ge", "Ge", "Si", "Si", "Si", "Si", "Si", "Si", "Si", "Ge", "Si", "Ge", "Si", "Si", "Si", "Si", "Si", "Ge", "Si", "Si", "Si", "Si", "Ge", "Ge", "Si", "Si", "Ge", "Si", "Si"], "positions_A": [[0.004, 0.008, 0.696], [1.928, -0.003, 2.059], [1.948, 1.92, 3.406], [0.002, 1.912, 4.779], [0.003, -0.018, 6.235], [1.925, 0.024, 7.614], [1.925, 1.92, 8.973], [0.011, 1.918, 10.343], [0.024, 3.835, 0.669], [1.924, 3.845, 2.053], [1.925, 5.763, 3.429], [0.031, 5.769, 4.81], [0.024, 3.858, 6.206], [1.948, 3.817, 7.593], [1.928, 5.762, 8.978], [-0.015, 5.765, 10.369], [3.837, 0.003, 0.69], [5.754, 0.023, 2.045], [5.732, 1.9, 3.431], [3.836, 1.936, 4.802], [3.838, 0.006, 6.212], [5.757, -0.003, 7.631], [5.759, 1.901, 8.999], [3.832, 1.914, 10.348], [3.818, 3.839, 0.665], [5.759, 3.816, 2.037], [5.758, 5.783, 3.456], [3.81, 5.745, 4.829], [3.817, 3.833, 6.185], [5.732, 3.844, 7.61], [5.755, 5.782, 9.005], [3.857, 5.769, 10.373]]}}, "superlattice_before_relaxing": {"cell_A": [[7.682, 0.0, 0.0], [0.0, 7.682, 0.0], [0.0, 0.0, 32.91]], "symbols": ["Si", "Si", "Si", "Si", "Si", "Si", "Si", "Si", "Si", "Si", "Si", "Si", "Si", "Si", "Si", "Si", "Si", "Si", "Si", "Si", "Si", "Ge", "Si", "Si", "Si", "Si", "Si", "Si", "Si", "Si", "Si", "Ge", "Si", "Si", "Si", "Si", "Si", "Si", "Si", "Si", "Si", "Si", "Si", "Si", "Si", "Si", "Si", "Si", "Si", "Si", "Si", "Ge", "Ge", "Si", "Si", "Si", "Si", "Si", "Si", "Si", "Ge", "Si", "Ge", "Si", "Si", "Si", "Si", "Si", "Ge", "Si", "Si", "Si", "Si", "Ge", "Ge", "Si", "Si", "Ge", "Si", "Si", "Si", "Si", "Si", "Ge", "Si", "Si", "Si", "Si", "Si", "Si", "Si", "Si", "Si", "Ge", "Ge", "Si"], "positions_A": [[7.682, 0.001, 0.68], [1.917, 0.004, 2.049], [1.917, 1.924, 3.408], [0.003, 1.924, 4.767], [0.023, 0.004, 6.111], [1.917, 0.003, 7.493], [1.92, 1.921, 8.862], [0.003, 1.924, 10.229], [0.004, 3.84, 0.685], [1.917, 3.838, 2.049], [1.921, 5.758, 3.403], [0.003, 5.758, 4.766], [0.001, 3.837, 6.131], [1.917, 3.838, 7.494], [1.898, 5.761, 8.842], [0.004, 5.758, 10.229], [3.841, 0.023, 0.701], [5.765, 0.004, 2.05], [5.765, 1.92, 3.414], [3.837, 1.924, 4.768], [3.817, 7.682, 6.116], [5.765, 0.003, 7.493], [5.762, 1.943, 8.881], [3.838, 1.924, 10.23], [3.838, 3.818, 0.706], [5.765, 3.838, 2.05], [5.761, 5.762, 3.408], [3.837, 5.758, 4.767], [3.84, 3.841, 6.136], [5.765, 3.837, 7.495], [5.785, 5.738, 8.862], [3.838, 5.758, 10.23], [7.682, 0.001, 11.587], [1.917, 0.004, 12.956], [1.917, 1.924, 14.315], [0.003, 1.924, 15.674], [0.004, 3.84, 11.592], [1.917, 3.838, 12.956], [1.921, 5.758, 14.309], [0.003, 5.758, 15.673], [3.841, 0.023, 11.607], [5.765, 0.004, 12.956], [5.765, 1.92, 14.321], [3.837, 1.924, 15.674], [3.838, 3.818, 11.612], [5.765, 3.838, 12.957], [5.761, 5.762, 14.315], [3.837, 5.758, 15.674], [0.004, 0.008, 17.056], [1.928, 7.679, 18.419], [1.948, 1.92, 19.766], [0.002, 1.912, 21.139], [0.003, 7.664, 22.595], [1.925, 0.024, 23.974], [1.925, 1.92, 25.333], [0.011, 1.918, 26.703], [0.024, 3.835, 17.029], [1.924, 3.845, 18.413], [1.925, 5.763, 19.789], [0.031, 5.769, 21.169], [0.024, 3.858, 22.565], [1.948, 3.817, 23.953], [1.928, 5.762, 25.338], [7.667, 5.765, 26.729], [3.837, 0.003, 17.05], [5.754, 0.023, 18.405], [5.732, 1.9, 19.791], [3.836, 1.936, 21.162], [3.838, 0.006, 22.572], [5.757, 7.679, 23.991], [5.759, 1.901, 25.359], [3.832, 1.914, 26.708], [3.818, 3.839, 17.024], [5.759, 3.816, 18.397], [5.758, 5.783, 19.816], [3.81, 5.745, 21.189], [3.817, 3.833, 22.545], [5.732, 3.844, 23.97], [5.755, 5.782, 25.365], [3.857, 5.769, 26.733], [0.004, 0.008, 28.089], [1.928, 7.679, 29.452], [1.948, 1.92, 30.799], [0.002, 1.912, 32.172], [0.024, 3.835, 28.062], [1.924, 3.845, 29.446], [1.925, 5.763, 30.822], [0.031, 5.769, 32.203], [3.837, 0.003, 28.083], [5.754, 0.023, 29.438], [5.732, 1.9, 30.824], [3.836, 1.936, 32.195], [3.818, 3.839, 28.058], [5.759, 3.816, 29.43], [5.758, 5.783, 30.849], [3.81, 5.745, 32.222]]}, "superlattice_after_relaxing": {"cell_A": [[7.682, 0.0, 0.0], [0.0, 7.682, 0.0], [0.0, 0.0, 32.91]], "symbols": ["Si", "Si", "Si", "Si", "Si", "Si", "Si", "Si", "Si", "Si", "Si", "Si", "Si", "Si", "Si", "Si", "Si", "Si", "Si", "Si", "Si", "Ge", "Si", "Si", "Si", "Si", "Si", "Si", "Si", "Si", "Si", "Ge", "Si", "Si", "Si", "Si", "Si", "Si", "Si", "Si", "Si", "Si", "Si", "Si", "Si", "Si", "Si", "Si", "Si", "Si", "Si", "Ge", "Ge", "Si", "Si", "Si", "Si", "Si", "Si", "Si", "Ge", "Si", "Ge", "Si", "Si", "Si", "Si", "Si", "Ge", "Si", "Si", "Si", "Si", "Ge", "Ge", "Si", "Si", "Ge", "Si", "Si", "Si", "Si", "Si", "Ge", "Si", "Si", "Si", "Si", "Si", "Si", "Si", "Si", "Si", "Ge", "Ge", "Si"], "positions_A": [[7.693, -0.02, 0.696], [1.926, 0.001, 2.05], [1.922, 1.927, 3.398], [0.002, 1.926, 4.751], [0.023, 0.005, 6.099], [1.916, 0.004, 7.486], [1.92, 1.921, 8.858], [0.004, 1.925, 10.227], [0.004, 3.86, 0.685], [1.925, 3.839, 2.032], [1.925, 5.754, 3.397], [0.003, 5.756, 4.756], [-0.001, 3.836, 6.122], [1.916, 3.837, 7.487], [1.897, 5.761, 8.837], [0.004, 5.757, 10.226], [3.831, 0.003, 0.675], [5.757, -0.004, 2.032], [5.761, 1.92, 3.392], [3.84, 1.925, 4.759], [3.818, 7.683, 6.109], [5.766, 0.004, 7.488], [5.762, 1.945, 8.879], [3.837, 1.926, 10.23], [3.838, 3.838, 0.665], [5.758, 3.845, 2.031], [5.757, 5.761, 3.4], [3.838, 5.756, 4.763], [3.842, 3.84, 6.131], [5.766, 3.837, 7.489], [5.785, 5.737, 8.858], [3.838, 5.757, 10.229], [7.68, 0.001, 11.582], [1.915, 0.003, 12.946], [1.913, 1.912, 14.313], [0.009, 1.914, 15.685], [0.004, 3.84, 11.594], [1.914, 3.838, 12.965], [1.917, 5.77, 14.31], [0.003, 5.769, 15.68], [3.843, 0.024, 11.606], [5.767, 0.005, 12.958], [5.768, 1.92, 14.327], [3.832, 1.916, 15.67], [3.836, 3.817, 11.618], [5.767, 3.837, 12.96], [5.765, 5.763, 14.316], [3.837, 5.767, 15.665], [0.003, 0.002, 17.056], [1.931, 7.677, 18.411], [1.95, 1.919, 19.76], [0.001, 1.912, 21.132], [0.002, 7.665, 22.596], [1.926, 0.025, 23.979], [1.925, 1.921, 25.34], [0.011, 1.918, 26.71], [0.029, 3.841, 17.025], [1.926, 3.846, 18.41], [1.927, 5.764, 19.786], [0.032, 5.77, 21.167], [0.025, 3.858, 22.566], [1.949, 3.816, 23.956], [1.928, 5.761, 25.345], [7.667, 5.765, 26.738], [3.837, -0.002, 17.033], [5.75, 0.016, 18.395], [5.729, 1.9, 19.778], [3.837, 1.936, 21.159], [3.838, 0.007, 22.574], [5.756, 7.68, 23.998], [5.758, 1.901, 25.367], [3.831, 1.914, 26.718], [3.811, 3.845, 17.011], [5.756, 3.823, 18.385], [5.756, 5.783, 19.814], [3.809, 5.745, 21.19], [3.817, 3.833, 22.546], [5.731, 3.844, 23.976], [5.754, 5.782, 25.374], [3.857, 5.769, 26.745], [0.006, 0.009, 28.096], [1.924, 7.679, 29.468], [1.945, 1.921, 30.817], [0.005, 1.915, 32.21], [0.025, 3.834, 28.073], [1.924, 3.845, 29.459], [1.921, 5.761, 30.84], [0.029, 5.766, 32.232], [3.835, 0.005, 28.097], [5.758, 0.024, 29.447], [5.737, 1.896, 30.843], [3.835, 1.916, 32.211], [3.817, 3.838, 28.07], [5.759, 3.815, 29.446], [5.762, 5.788, 30.861], [3.813, 5.765, 32.23]]}, "run_times": ["r²SCAN+rVV10 relaxation of a strained layer in VASP, 2 runs (32 atoms): 777 to 1,002 s each on 16 vCPUs (AMD EPYC, Intel Xeon).", "r²SCAN and HSE06 levels of a strained layer in VASP, 2 runs (32 atoms): 437 to 1,385 s each on 16 vCPUs (AMD EPYC).", "r²SCAN levels of a strained layer, without and with spin–orbit coupling, in VASP, 2 runs (32 atoms): 232 to 451 s each on 16 vCPUs (AMD EPYC, Intel Xeon).", "r²SCAN relaxation of the superlattice in VASP (96 atoms): 274 s on 60 vCPUs (Intel Xeon)."]}